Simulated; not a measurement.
{"formula": "BiIBr4", "space_group": "C2/c", "property": "band gap", "method": {"name": "HSE06, without phonons or spin–orbit coupling, but for the values that name the coupling", "program": "dft", "known_error": "In our tests on 56 compounds of Tl, Pb or Bi, HSE06 without spin–orbit coupling missed the measured gap by 0.5 eV on average, and was usually too wide."}, "notes": ["HSE06's band edges were sought on its k-mesh, at points where the ground state's bands lie at or near their edges, and where its own levels pointed to a narrower gap. So a place that symmetry doesn't fix is usually taken from those bands, and is only rough.", "The change that spin–orbit coupling makes to the gap is from HSE06 made self-consistent with it.", "In our tests on 16 gaps under 4 eV, HSE06 with the coupling was 0.2 eV narrower than measured on average, and it can be 1 eV narrower in an ionic crystal.", "Coordinates of k are in the reciprocal axes of the conventional cell."], "caution": "The crystal's structure or ground state is in some doubt; see the notes after the results.", "structure": {"cell": {"a": 6.532, "b": 20.442, "c": 6.994, "beta": 92.8}, "sites": [["Bi", "4e", 0, 0.0588, 0.25], ["I", "4e", 0, 0.6652, 0.25], ["Br", "8f", 0.162, 0.1623, 0.0061], ["Br", "8f", 0.2576, 0.036, 0.5937]], "relaxed_in": "r²SCAN+rVV10", "starting_structure": "a calculated one from the Alexandria database"}, "values": {"band_gap_eV": 2.69, "gap_type": "indirect", "valence_top_at": "zone-boundary point k = (0, 1, 0)", "conduction_bottom_at": "near k = (0.44, 0, 0.02)", "least_direct_gap_eV": 2.86, "least_direct_gap_at": "near k = (0.53, 0.01, −0.04)", "band_gap_with_spin_orbit_eV": 1.93, "least_direct_gap_with_spin_orbit_eV": 2.08}, "ground_state": {"method": "r²SCAN+rVV10", "program": "dft", "energy_above_hull_meV_per_atom": 50, "band_gap_eV": 2.07, "band_gap_with_spin_orbit_eV": 1.46, "magnetic_order": "none"}, "notes_on_the_results": {"notes": ["The remaining notes are on the crystal's structure and ground state.", "The crystal's relaxation moved far from the starting structure."]}, "run_times": {"this_property": ["HSE06 single point with band energies (12 atoms, 36 k-points, bands at 6 k-points): 36 s on 32 vCPUs (Intel Xeon).", "HSE06 single point with band energies (12 atoms, 10 k-points, bands at 4 k-points): 22 s on 16 vCPUs (Intel Xeon).", "HSE06+SOC single point with band energies (12 atoms, 10 k-points, bands at 4 k-points): 2.2 min on 16 vCPUs (Intel Xeon).", "Together these used 61 vCPU-minutes."]}}